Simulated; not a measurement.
{"formula": "Zn4Te3Se", "space_group": "P-43m", "property": "electronic permittivity and Born charges", "method": {"name": "HSE06 perturbation theory, with the ions held, on the structure from r²SCAN+rVV10", "program": "dft", "known_error": "In our tests of HSE06 on 19 crystals without moments, the electronic permittivity was typically 2% from the measured one, and at worst 35% too low."}, "notes": ["The indices and the reflectance, at normal incidence, hold well below the gap and above the vibrations, and the polarisability is by Clausius and Mossotti's relation.", "Tensors have x along a and y in the plane of a and b, and a Born tensor is that of the atom at its site's listed position, with a row for each direction of the field.", "The structure's stability wasn't tested in HSE06.", "The values leave out spin–orbit coupling.", "The remaining notes are on the crystal's structure and ground state.", "The gap in r²SCAN+rVV10 is typically 20 to 30% too narrow, by our tests.", "With spin–orbit coupling a gap in r²SCAN+rVV10 is usually too narrow, so it needn't be nearer the real one than the gap without."], "values": {"electronic_permittivity": 7.05, "refractive_index": 2.65, "principal_refractive_indices": [2.655, 2.655, 2.655], "birefringence": 0.0, "reflectance_below_the_gap": 0.205, "electronic_polarisability_Å3_per_formula_unit": 34.0, "electronic_permittivity_tensor": [[7.05, 0, 0], [0, 7.05, 0], [0, 0, 7.05]], "born_charges_e": [{"site": "Zn", "mean": 2.05, "tensor": [[2.05, 0.03, 0.03], [0.03, 2.05, 0.03], [0.03, 0.03, 2.05]]}, {"site": "Te", "mean": -1.95, "tensor": [[-1.75, 0, 0], [0, -2.06, 0], [0, 0, -2.06]]}, {"site": "Se", "mean": -2.33}]}, "structure": {"cell": {"a": 5.974}, "sites": [["Zn", "4e", 0.2406, 0.2406, 0.2406], ["Te", "3c", 0, 0.5, 0.5], ["Se", "1a", 0, 0, 0]], "relaxed_in": "r²SCAN+rVV10", "starting_structure": "an ordered model of a disordered alloy, made by putting other elements into a structure from the Materials Project or the Crystallography Open Database and relaxing it with the learned potential PET-OMat"}, "ground_state": {"method": "r²SCAN+rVV10", "program": "dft", "energy_above_hull_meV_per_atom": 18, "magnetic_order": "none"}, "run_times": {"this_property": ["HSE06 single point (8 atoms, 3×3×3 k-mesh): 10 s on 16 vCPUs (AMD EPYC).", "HSE06 DFPT permittivity and Born charges with their ground state (8 atoms, 3×3×3 k-mesh, 6×6×6 k-mesh for the field's response in a reduced basis, 2×2×2 k-mesh for the exact exchange in that response): 6.5 min on 16 vCPUs (AMD EPYC).", "Together these used 1.8 vCPU-hours."]}}